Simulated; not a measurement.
{"formula": "Cs2ZnGe3S8", "space_group": "P2_1/c", "property": "relaxed structure and ground state", "method": {"name": "revPBE+D3", "program": "dft", "in_general": "The crystal is relaxed with density functional theory in a plane-wave PAW code, using revPBE+D3, with spin. That is revPBE, a GGA functional, with the D3(BJ) correction for dispersion forces. DFT starts from a learned potential's guess (PET-MAD or PET-OMat) where that lies near the starting structure, and from the starting structure too where the guess goes far. A few collinear magnetic orders are tried wherever a moment survives, and the relaxation keeps the starting symmetry unless such an order lowers it. All this is at 0 K, for perfectly ordered crystals, without zero-point energy, spin–orbit coupling or a Hubbard U."}, "values": {"volume_Å3_per_atom": 26.9, "density_g_per_cm3": 3.55, "formation_energy_eV_per_atom": -0.763, "band_gap_eV": 2.08, "least_direct_gap_eV": 2.13, "magnetic_order": "none"}, "structure": {"cell": {"a": 7.257, "b": 16.944, "c": 14.865, "beta": 124.51}, "sites": [["Cs", "4e", 0.1614, 0.0575, 0.3884], ["Cs", "4e", 0.2072, 0.6534, 0.4377], ["Zn", "4e", 0.2085, 0.147, 0.7419], ["Ge", "4e", 0.2996, 0.6482, 0.7669], ["Ge", "4e", 0.461, 0.0206, 0.1915], ["Ge", "4e", 0.4716, 0.6834, 0.2056], ["S", "4e", 0.1834, 0.6459, 0.875], ["S", "4e", 0.1494, 0.5449, 0.6452], ["S", "4e", 0.152, 0.7469, 0.1496], ["S", "4e", 0.3325, 0.0347, 0.8544], ["S", "4e", 0.3252, 0.2357, 0.3443], ["S", "4e", 0.3495, 0.1433, 0.1174], ["S", "4e", 0.3558, 0.5602, 0.1314], ["S", "4e", 0.3338, 0.1512, 0.6285]], "relaxed_in": "revPBE+D3", "starting_structure": "a calculated one from the Open Quantum Materials Database", "before_relaxation": {"space_group": "P2_1/c", "cell": {"a": 7.311, "b": 17.079, "c": 14.728, "beta": 116.02}, "sites": [["Cs", "4e", 0.1329, 0.0613, 0.3893], ["Cs", "4e", 0.2206, 0.6509, 0.4546], ["Zn", "4e", 0.2406, 0.1464, 0.743], ["Ge", "4e", 0.2767, 0.6491, 0.7772], ["Ge", "4e", 0.4628, 0.0204, 0.2021], ["Ge", "4e", 0.4766, 0.6847, 0.2061], ["S", "4e", 0.1095, 0.6475, 0.8701], ["S", "4e", 0.1696, 0.5441, 0.6673], ["S", "4e", 0.1764, 0.7418, 0.175], ["S", "4e", 0.3317, 0.0344, 0.8494], ["S", "4e", 0.3411, 0.2457, 0.3546], ["S", "4e", 0.3617, 0.1408, 0.1315], ["S", "4e", 0.3883, 0.5632, 0.1346], ["S", "4e", 0.3928, 0.149, 0.6312]]}}, "notes_on_the_results": {"notes": ["Relaxed Cs₂ZnGe₃S₈: space group P2_1/c, 56 atoms in the primitive cell, 26.90 Å³ per atom, 3.55 g/cm³", "Neighbours: Cs1 has 9 S at 3.43 to 3.97 Å [1 more S at 4.27 Å]. Cs2 has 10 S at 3.51 to 4.01 Å [1 more S at 4.37 Å]. Zn has 4 S (1 at 2.33 and 3 at 2.35 Å) [ZnS₄ tetrahedron, angles 106 to 113°]. Ge1, Ge2 and Ge3 have 4 S at 2.18 to 2.30 Å [GeS₄ tetrahedron, angles 96 to 117°]. S1 has 1 Ge at 2.20 Å, 1 Zn at 2.35 Å (Ge–S–Zn 105°) and 2 Cs at 3.46 and 3.51 Å. S2 and S7 have 2 Ge at 2.25 to 2.30 Å (84 to 101° apart) and 3 Cs at 3.59 to 3.99 Å. S3 and S6 have 2 Ge at 2.24 to 2.29 Å (84 to 99° apart) and 2 Cs at 3.64 to 3.79 Å. S4 and S5 have 1 Ge at 2.18 Å, 1 Zn at 2.35 Å (Ge–S–Zn 100 to 101°) and 3 Cs at 3.44 to 4.01 Å. S8 has 1 Ge at 2.19 Å, 1 Zn at 2.33 Å (Ge–S–Zn 107°) and 1 Cs at 3.43 Å. The shortest Ge–Ge distance is 3.06 Å and Zn–Ge 3.48 Å.", "DFT ends in this structure both from the starting structure and from a learned potential's guess.", "Formation energy: −0.763 eV per atom, from bcc Cs (space group Im-3m), hcp Zn (space group P6_3/mmc), Ge (space group Fd-3m) and orthorhombic S₈ (space group Fddd).", "Magnetism: no moments survive from a start with parallel spins.", "Band gap (revPBE+D3): 2.08 eV, indirect, from a point near k = (0.47, 0.05, −0.24) to Γ. The least direct gap is 2.13 eV, at Γ. Here k is in the reciprocal axes of the conventional cell."]}, "run_times": {"this_calculation": ["The learned potential PET-MAD, first guess at the structure, which DFT may not use (56 atoms): 15 s on 4 vCPUs (Intel Xeon).", "revPBE+D3 single point, 3 runs (56 atoms): from 21 s to 54 s (both of those: 8 k-points, spin-polarised) on 16 vCPUs, summing to 1.8 min.", "revPBE+D3 relaxation, 4 runs (56 atoms): from 19 s (4 k-points, 6 steps) to 54 s (8 k-points, 7 steps) on 16 vCPUs, summing to 2.1 min.", "revPBE+D3 single point with band energies, 3 runs (56 atoms, 8 k-points): from 33 s (bands at 33 k-points) to 56 s (bands at 17 k-points) on 16 vCPUs, summing to 2.0 min.", "s-dftd3, D3 dispersion energies at several volumes (56 atoms): 1 s on 4 vCPUs (Intel Xeon).", "Together these used 95 vCPU-minutes."]}}